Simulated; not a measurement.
{"formula": "AgZnAl2", "space_group": "C2/m", "property": "Bader charges", "method": {"name": "r²SCAN, with Bader's analysis of the density", "program": "our DFT code", "known_error": "In our tests on over 100 crystals, our DFT code's and VASP's mean charges of an element differed by 0.01 e in the median, and by about 0.3 e at most, in perchlorates, where our DFT code's match a calculation with all the electrons."}, "notes": ["A Bader charge is not an oxidation state: in a salt it's usually smaller, and in an alloy it also counts how the atoms share the space.", "Our own script averages the atoms' charges, and gives any maximum of the density on a bond between two like atoms of a non-metal or metalloid to those atoms.", "Electrons between the atoms, as in an electride, count as an atom's unless the density has a maximum there."], "caution": "The crystal's structure or ground state is in some doubt; see the notes after the results.", "structure": {"cell": {"a": 8.842, "b": 2.938, "c": 4.996, "beta": 100.69}, "sites": [["Ag", "2a", 0, 0, 0], ["Zn", "2d", 0, 0.5, 0.5], ["Al", "4i", 0.2484, 0, 0.7453]], "relaxed_in": "r²SCAN", "starting_structure": "a calculated one from the Alexandria database"}, "values": {"mean_charges_e": {"Ag": -0.97, "Zn": -0.44, "Al": 0.71}, "mean_basin_volumes_Å3": {"Ag": 21.0, "Zn": 16.8, "Al": 13.0}}, "ground_state": {"method": "r²SCAN", "program": "our DFT code", "energy_above_hull_meV_per_atom": 43, "magnetic_order": "none"}, "notes_on_the_results": {"notes": ["The remaining notes are on the crystal's structure and ground state.", "Another structure of this formula, one from Alexandria in space group R-3m, lies 13 meV per atom below the crystal."]}, "run_times": {"this_property": ["Our DFT code, r²SCAN single point with Bader charges (4 atoms, 3,456 k-points): 14 s on 16 vCPUs (Intel Xeon)."]}}